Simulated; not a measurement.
{"formula": "SrSb", "space_group": "P6_3/mmc", "property": "electric field gradients and quadrupole couplings", "method": {"name": "r²SCAN+rVV10", "program": "dft", "known_error": "In our tests on 74 crystals, 83 quadrupole couplings of various elements lay typically 10% from the measured ones, and within 25% four times in five, though small ones can be far off."}, "notes": ["The gradients are for atoms at rest. Vzz is the tensor's principal value of largest size. A coupling is the size of eQVzz/h, for the isotope's tabulated quadrupole moment Q (Stone, IAEA, INDC(NDS)-0833, 2021).", "Spin–orbit coupling is left out, which can move the gradients at and beside Sb. In our tests it moved some heavy elements' by next to nothing, and Bi's in Bi₂Se₃ by over half."], "caution": "Some of these results are doubtful; see the notes after them.", "structure": {"cell": {"a": 5.107, "c": 6.515}, "sites": [["Sr", "2c", "1/3", "2/3", 0.25], ["Sb", "2a", 0, 0, 0]], "relaxed_in": "r²SCAN+rVV10", "starting_structure": "a calculated one from the Alexandria database"}, "values": {"sites": {"Sr": {"Vzz_1e21_V_per_m2": -0.85, "asymmetry": 0.0, "isotope": "87Sr", "quadrupole_coupling_size_MHz": 6.24, "highest_NQR_line_MHz": 1.04}, "Sb": {"Vzz_1e21_V_per_m2": 50.7, "asymmetry": 0.0, "Vzz_axis": "along c (towards a neighbouring Sb)", "isotope": "121Sb", "quadrupole_coupling_size_MHz": 666, "highest_NQR_line_MHz": 200}}}, "ground_state": {"method": "r²SCAN+rVV10", "program": "dft", "energy_above_hull_meV_per_atom": 18, "magnetic_order": "none"}, "notes_on_the_results": {"notes": ["By Löwdin's projections, Sb's p orbital along the axis of Vzz holds 0.94 electrons, and the two across it 1.43 each on average. These counts move charge from anions to cations, so they compare only between sites with like neighbours, and to about 0.03 electron. In our tests such counts followed large changes of a gradient, but not always those of about 10%.", "At Sr, a coarser mesh of k-points may change the gradient by up to a quarter, or by 0.04 × 10²¹ V/m² where it is small.", "The remaining notes are on the crystal's structure and ground state.", "The crystal lies 18 meV per atom above another structure of this formula, one built by analogy with a form of SrAs, in space group P-62m.", "Spin–orbit coupling takes the ground state's density of states at the Fermi level from 0.25 to 0.32 per eV per atom."]}, "run_times": {"this_property": ["r²SCAN+rVV10 single point with electric field gradients, 2 runs (4 atoms): 7 s (3,328 k-points) and 11 s (8,228 k-points) on 16 vCPUs (AMD EPYC).", "r²SCAN+rVV10 single point (4 atoms, 1,690 k-points): 17 s on 4 vCPUs (AMD EPYC).", "Together these used 5.9 vCPU-minutes."]}}